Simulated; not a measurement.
{"formula": "C9H14F5PSe", "space_group": "P-1", "property": "refractive index and optical absorption", "method": {"name": "r²SCAN+rVV10 by independent particles, moved to HSE06's gap, without excitons, local fields, phonons or spin–orbit coupling", "program": "dft", "known_error": "In our tests on three crystals of molecules or rare-gas atoms the refractive index was 6 to 9% too high, partly because their relaxed cells are denser than the measured ones."}, "notes": ["Local fields, which are strong in a molecule or a molecular ion, would lower the index most along its bonds, and can halve the birefringence.", "The onsets rest on HSE06's gap, which is too narrow in such crystals, and leave out excitons, which lower a real edge and so take back much of that error, or reverse it. In our two tests, that gap lay 0.3 and 0.4 eV above the measured edge of absorption.", "The remaining notes are on the crystal's structure and ground state.", "In a crystal of molecules, the gap in r²SCAN+rVV10 was typically 35 to 45% narrower than by G₀W₀ in our tests."], "values": {"refractive_index_at_long_wavelengths": 1.67, "electronic_permittivity": 2.8, "refractive_index_at_589_nm": 1.7, "refractive_index_at_589_nm_by_polarisation": {"at 42° from b": 1.63, "at 39° from c": 1.71, "at 15° from a": 1.76}, "birefringence_at_long_wavelengths": 0.118, "birefringence_at_589_nm": 0.133, "abbe_number": 33, "onset_of_direct_absorption_at_1_per_μm_eV": 3.97, "onset_above_band_gap_eV": 0.03, "onset_of_direct_absorption_at_10_per_μm_eV": 5.48, "direct_absorption_at_589_nm_per_μm": 0, "efficiency_of_an_ideal_solar_cell_0.5_μm_thick_by_direct_absorption_percent": 0.0}, "structure": {"cell": {"a": 6.869, "b": 7.568, "c": 12.251, "alpha": 77.03, "beta": 78.41, "gamma": 73.89}, "sites": [["C", "2i", 0.0323, 0.2572, 0.0501], ["C", "2i", 0.0869, 0.2429, 0.3617], ["C", "2i", 0.1072, 0.6036, 0.6573], ["C", "2i", 0.1576, 0.1886, 0.1282], ["C", "2i", 0.1917, 0.7367, 0.9422], ["C", "2i", 0.2734, 0.3243, 0.3443], ["C", "2i", 0.3833, 0.9142, 0.284], ["C", "2i", 0.3938, 0.8121, 0.4061], ["C", "2i", 0.4401, 0.7777, 0.2017], ["H", "2i", 0.0663, 0.1644, 0.4486], ["H", "2i", 0.089, 0.5179, 0.7415], ["H", "2i", 0.1344, 0.5115, 0.5959], ["H", "2i", 0.241, 0.6599, 0.6473], ["H", "2i", 0.2385, 0.4315, 0.3969], ["H", "2i", 0.308, 0.3919, 0.2566], ["H", "2i", 0.289, 0.72, 0.4306], ["H", "2i", 0.3266, 0.6955, 0.2163], ["H", "2i", 0.3557, 0.9068, 0.467], ["H", "2i", 0.4105, 0.2197, 0.368], ["H", "2i", 0.4525, 0.8482, 0.1135], ["H", "2i", 0.4116, 0.3176, 0.7851], ["H", "2i", 0.4508, 0.2738, 0.5877], ["H", "2i", 0.487, 0.0077, 0.2609], ["P", "2i", 0.1243, 0.064, 0.275], ["Se", "2i", 0.1043, 0.0861, 0.6857], ["F", "2i", 0.1093, 0.3327, 0.9467], ["F", "2i", 0.2196, 0.9, 0.9538], ["F", "2i", 0.2694, 0.6059, 0.0262], ["F", "2i", 0.3014, 0.6934, 0.8445], ["F", "2i", 0.3509, 0.2084, 0.0926]], "relaxed_in": "r²SCAN+rVV10", "starting_structure": "a measured one from the Crystallography Open Database"}, "ground_state": {"method": "r²SCAN+rVV10", "program": "dft", "energy_above_hull_meV_per_atom": 234, "magnetic_order": "none"}, "notes_on_the_results": {"notes": ["Every transition is moved up by 0.82 eV, which makes the least direct gap 3.95 eV, as in HSE06. That is also its band gap, to within 0.02 eV.", "The transition across r²SCAN+rVV10's least direct gap, at Γ, is weak: its Kane energy 2|p|²/m is 0.09 eV, as a mean over polarisations. The first transition at that point whose mean Kane energy is 1 eV or more lies 1.57 eV higher.", "Some polarisation reaches 1 per μm at 3.95 eV, and at 4.17 eV all of them do, a spread of 0.22 eV. The first polarisation lies at 34° from a and the last at 47° from b, 71° apart.", "Up to 11 eV, the mean ε₂, smoothed by 0.1 eV, has peaks of 0.50 at 4.3 eV, 2.2 at 5.6 eV and 2.0 at 6.0 eV.", "The remaining notes are on the crystal's structure and ground state.", "Its volume ends 5% smaller than in the measured structure from which it began. The calculation leaves out thermal and zero-point expansion."]}, "run_times": {"this_property": ["HSE06 single point with band energies (60 atoms, 12 k-points, bands at 7 k-points): 34 s on 16 vCPUs (AMD EPYC).", "r²SCAN+rVV10 single point with independent-particle optics (60 atoms, 32 k-points, 16-point k-mesh for the optics, 250 bands, k·p interpolation between the k-points): 75 s on 16 vCPUs (Intel Xeon).", "r²SCAN+rVV10 single point with independent-particle optics (60 atoms, 32 k-points, 1 k-point for the optics, 84 empty bands): 42 s on 16 vCPUs (Intel Xeon).", "Together these used 40 vCPU-minutes."]}}